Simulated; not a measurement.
{"material": "amorphous Ge₃₇Te₃₆Se₂₇", "family": "selector and phase-change alloys", "design": {"base": "Se", "second": "Te", "second_percent": 36, "third": "Ge", "third_percent": 37, "fourth": null, "fourth_percent": 0}, "nominal_atomic_percent": {"Ge": 37.0, "Se": 27.0, "Te": 36.0}, "method": "One cell of this glass, which learned potentials quenched from the melt and DFT then relaxed. One cell's values scatter about the glass's. The melts were cooled under a load, which was chosen to bring six trial glasses near their measured densities. So fast a quench leaves more disorder than a real glass has, and the composition may really crystallise or unmix. VASP then calculated the cells in r²SCAN+rVV10 at one k-point, without spin. A cell counts as relaxed if no force is over 0.15 eV/Å. A learned potential proposes how the ions follow a strain or a field, and directions in which it slides are pinned. That can leave one cell's modulus a fifth too high. The moduli are Voigt's averages, an upper bound. Neighbours are counted within 0.4 Å of the sum of their covalent radii but not across four-membered rings, and their means are over the atoms. The mean bond length averages each kind of bond's median. The formation energy is from the elements' crystals and molecules, whose runs had their own cutoff and k-meshes, with no correction. The electrons' responses are plain r²SCAN's. The spectrum is of independent electrons on a finer mesh, with the empty bands raised by HSE06's shift. Tauc's line is fitted where α is 100,000 to 400,000 per cm. The index is at 1550 nm, from that spectrum alone. The index leaves out the defects' absorption, below the Tauc gap or under 0.25 eV in r²SCAN. A nearly gapless cell's index can be a fifth from the others'.", "check_against_measurements": {"summary": "Against measurements on chalcogenide films and glasses, this method's mean error, and its root-mean-square error in a change, were: density 3% low and 4% (32 cases, and 1 with no value); Young's modulus 14% low and 20% (32 cases); index 7% high and 11% (18 cases); dielectric constant κ 4% high and 24% (8 cases, and 2 with no value); Tauc gap 22% low and 29% (27 cases). Over amorphous materials of all sorts, they were 1% high and 2% for 50 bond lengths, and 1% high and 13% for 53 coordination numbers. Between like materials the Tauc gap did no better than predicting no change. There were too few cases to judge dielectric constant κ. No formation energy or thermal conductivity was compared.", "properties": {"density": {"bar": "met", "least_change_taken_as_resolved": "10%"}, "Young's modulus": {"bar": "missed, with an error in a change of 20%, against a bar of 13% and 44% for predicting no change", "least_change_taken_as_resolved": "22%"}, "refractive index": {"bar": "missed, with an error in a change of 11%, against a bar of 3.5% and 22% for predicting no change", "least_change_taken_as_resolved": "13%"}, "mean bond length": {"bar": "missed, with an error in a change of 2.7% among films, against a bar of 2% and 22% for predicting no change", "least_change_taken_as_resolved": "4%"}, "mean coordination number": {"bar": "missed, with an error in a change of 13% (15% among films), against a bar of 10% and 69% for predicting no change", "least_change_taken_as_resolved": "17%"}}, "failed": {"Tauc gap, between like materials": "an error in a change of 29%, against a bar of 9% and 24% for predicting no change"}}, "atoms_in_the_cell": {"Ge": 37, "Se": 27, "Te": 36}, "density_g_per_cm3": 5.041, "youngs_modulus_gpa": 22.034, "mean_coordination": 2.72, "mean_bond_length_angstrom": 2.551, "formation_energy_ev_per_atom": -0.047, "bulk_modulus_gpa": 17.026, "shear_modulus_gpa": 8.578, "failures": [], "structure_from_the_learned_potential": {"cubic_cell_side_angstrom": 14.577, "positions_angstrom": {"Ge": [[5.162, 3.243, 1.465], [6.346, 10.69, 7.226], [4.469, 13.047, 10.043], [0.585, 6.92, 5.278], [11.902, 2.617, 6.39], [13.709, 10.02, 5.596], [10.856, 13.273, 2.027], [13.882, 3.089, 4.853], [9.445, 2.002, 11.364], [11.397, 6.014, 11.07], [6.111, 9.472, 3.554], [2.032, 3.377, 14.43], [5.079, 8.558, 6.902], [13.784, 4.59, 11.885], [11.527, 2.243, 1.88], [4.765, 6.716, 11.04], [10.122, 10.125, 0.297], [5.876, 0.921, 4.085], [3.633, 12.392, 13.624], [10.642, 4.296, 13.81], [12.2, 11.036, 13.566], [13.979, 1.741, 9.29], [13.499, 9.547, 2.945], [6.649, 0.367, 13.007], [6.683, 5.499, 8.095], [5.584, 8.705, 0.32], [5.27, 0.913, 0.521], [8.936, 7.148, 0.904], [2.821, 9.226, 10.512], [9.588, 13.084, 13.19], [5.36, 12.981, 6.675], [1.147, 10.271, 0.334], [12.544, 8.718, 9.059], [6.911, 12.508, 10.317], [2.552, 6.951, 13.216], [12.559, 13.734, 5.001], [12.811, 12.315, 8.79]], "Se": [[13.858, 10.492, 9.942], [11.974, 4.161, 3.46], [5.687, 10.782, 1.646], [7.004, 12.466, 12.747], [3.576, 0.671, 4.631], [1.354, 11.696, 13.055], [8.943, 12.189, 1.006], [0.119, 7.321, 3.036], [6.641, 6.893, 6.173], [10.663, 8.334, 10.402], [11.744, 9.332, 6.898], [10.189, 8.81, 2.272], [9.192, 4.5, 11.934], [7.365, 10.353, 9.381], [13.591, 9.247, 0.13], [12.443, 13.224, 0.269], [10.021, 0.651, 3.038], [4.162, 14.443, 8.175], [8.978, 0.871, 13.757], [3.697, 14.225, 11.911], [4.755, 9.121, 11.831], [2.705, 8.448, 0.602], [6.429, 14.222, 2.136], [2.905, 3.632, 2.044], [1.028, 8.155, 11.63], [11.44, 11.921, 3.912], [1.044, 8.919, 6.548]], "Te": [[13.969, 0.674, 3.483], [11.811, 3.155, 8.982], [2.918, 14.319, 0.935], [2.701, 11.378, 9.093], [9.217, 3.803, 1.284], [3.772, 9.268, 4.759], [0.713, 1.127, 14.388], [2.069, 4.084, 7.77], [13.117, 5.85, 6.514], [6.711, 1.706, 10.812], [0.976, 11.385, 2.649], [6.389, 3.447, 3.722], [1.132, 2.962, 10.813], [5.164, 3.411, 7.814], [0.903, 1.568, 7.142], [7.287, 6.799, 10.194], [3.441, 7.369, 8.612], [8.183, 3.406, 7.761], [3.976, 3.253, 12.643], [7.967, 10.42, 5.191], [13.613, 14.063, 10.529], [7.38, 14.427, 5.883], [6.54, 7.119, 2.461], [8.937, 13.957, 9.568], [10.289, 11.641, 8.51], [8.208, 8.987, 13.462], [14.092, 6.597, 8.975], [2.649, 5.299, 5.324], [0.398, 5.388, 14.226], [12.464, 2.525, 13.049], [9.919, 3.935, 5.278], [11.663, 6.651, 13.763], [3.668, 12.625, 4.734], [5.788, 4.787, 14.055], [14.352, 12.488, 6.592], [11.086, 0.186, 6.825]]}}, "structure_relaxed_by_dft": {"cubic_cell_side_angstrom": 14.583, "positions_angstrom": {"Ge": [[5.291, 3.278, 1.43], [6.194, 10.804, 7.211], [4.501, 13.052, 10.128], [0.641, 6.881, 5.355], [11.922, 2.577, 6.278], [13.745, 9.95, 5.55], [10.863, 13.214, 2.01], [14.038, 3.058, 4.943], [9.562, 1.846, 11.497], [11.427, 5.849, 10.66], [5.894, 9.699, 3.472], [2.192, 3.495, 14.354], [4.937, 8.699, 6.86], [13.742, 4.327, 11.734], [12.299, 1.758, 1.994], [4.625, 6.837, 11.178], [10.254, 10.08, 0.316], [5.934, 1.011, 4.109], [3.698, 12.387, 13.752], [10.742, 4.578, 13.738], [12.297, 11.026, 13.577], [13.951, 1.647, 9.202], [13.492, 9.471, 2.966], [6.521, 0.29, 13.005], [6.652, 5.622, 8.126], [5.15, 8.686, 0.194], [5.285, 0.935, 0.575], [8.549, 7.422, 1.21], [2.788, 9.328, 10.58], [9.59, 13.059, 13.23], [5.316, 13.12, 6.746], [1.157, 10.325, 0.411], [12.35, 8.64, 8.912], [6.918, 12.415, 10.332], [2.482, 6.897, 13.198], [12.533, 13.607, 5.087], [12.658, 12.203, 8.817]], "Se": [[13.59, 10.355, 10.017], [12.076, 3.956, 3.165], [5.426, 10.843, 1.442], [7.014, 12.397, 12.79], [3.628, 0.846, 4.675], [1.416, 11.732, 13.134], [8.956, 12.084, 1.048], [0.168, 7.275, 3.104], [6.718, 7.156, 6.322], [10.315, 8.001, 9.851], [11.701, 9.279, 6.719], [10.279, 8.657, 2.287], [9.255, 4.374, 11.91], [7.214, 10.26, 9.323], [13.698, 9.203, 0.097], [12.489, 13.189, 0.285], [10.216, 0.717, 2.868], [4.175, 14.535, 8.331], [8.899, 0.809, 13.825], [3.818, 14.254, 12.042], [4.706, 9.321, 11.968], [2.616, 8.378, 0.683], [6.54, 14.303, 2.196], [3.097, 4.018, 1.911], [1.004, 8.189, 11.665], [11.44, 11.84, 3.893], [1.016, 8.864, 6.666]], "Te": [[14.209, 0.512, 3.771], [11.84, 3.166, 8.882], [2.975, 14.303, 1.094], [2.601, 11.514, 9.215], [9.073, 4.822, 1.239], [3.594, 9.383, 4.695], [0.908, 1.203, 14.474], [2.102, 4.1, 7.998], [13.144, 5.786, 6.487], [6.837, 1.58, 10.793], [0.935, 11.354, 2.756], [6.42, 3.524, 3.744], [1.095, 2.587, 10.894], [5.282, 3.459, 7.772], [0.928, 1.617, 7.04], [7.159, 6.638, 10.419], [3.45, 7.467, 8.715], [8.259, 3.612, 7.705], [4.155, 3.365, 12.612], [7.765, 10.621, 5.064], [13.448, 14.018, 10.49], [7.357, 14.58, 5.995], [6.297, 7.217, 2.581], [8.938, 13.865, 9.567], [10.178, 11.584, 8.301], [8.349, 8.774, 13.56], [14.002, 6.565, 9.011], [2.708, 5.272, 5.515], [0.322, 5.337, 14.014], [12.404, 2.525, 13.365], [10.046, 3.872, 4.969], [11.882, 6.822, 13.253], [3.594, 12.824, 4.8], [6.448, 4.468, 14.01], [14.279, 12.362, 6.664], [11.049, 0.193, 6.817]]}}, "run_times": ["melt and quench on a learned NEP in LAMMPS, and an anneal on PET-MAD-S 1.6, 6 runs (100 atoms): 1,019 to 1,429 s each on 4 vCPUs (AMD EPYC).", "r²SCAN+rVV10 relaxation in VASP, 6 runs (100 atoms): 693 to 1,814 s each on 16 vCPUs (AMD EPYC, Intel Xeon).", "r²SCAN response to a field in VASP, 4 runs (100 atoms): 1,320 to 3,000 s each on 16 vCPUs (AMD EPYC, Intel Xeon).", "r²SCAN+rVV10 force constants in VASP, 4 runs (100 atoms): 506 to 718 s each on 16 vCPUs (AMD EPYC, Intel Xeon).", "r²SCAN+rVV10 elastic constants in VASP, 6 runs (100 atoms): 818 to 1,379 s each on 16 vCPUs (AMD EPYC, Intel Xeon).", "HSE06 levels in VASP, 4 runs (100 atoms): 234 to 315 s each on 16 vCPUs (AMD EPYC, Intel Xeon).", "r²SCAN optical spectrum in VASP, 4 runs (100 atoms): 400 to 673 s each on 16 vCPUs (AMD EPYC, Intel Xeon)."]}